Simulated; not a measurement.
{"formula": "Pd5B", "space_group": "P2_1/c", "property": "electric field gradients and quadrupole couplings", "method": {"name": "r²SCAN", "program": "our DFT code", "known_error": "In our tests on 74 crystals, 83 quadrupole couplings of various elements lay typically 10% from the measured ones, and within 25% four times in five, though small ones can be far off."}, "notes": ["The gradients are for atoms at rest. Vzz is the tensor's principal value of largest size. A coupling is the size of eQVzz/h, for the isotope's tabulated quadrupole moment Q (Stone, IAEA, INDC(NDS)-0833, 2021). A site's number counts its element's sites in the structure's order."], "caution": "Some of these results are doubtful; see the notes after them.", "values": {"sites": {"Pd1": {"Vzz_1e21_V_per_m2": 4.54, "asymmetry": 0.16, "isotope": "105Pd", "quadrupole_coupling_size_MHz": 72.5, "highest_NQR_line_MHz": 21.6}, "Pd2": {"Vzz_1e21_V_per_m2": 4.37, "asymmetry": 0.19, "isotope": "105Pd", "quadrupole_coupling_size_MHz": 69.8, "highest_NQR_line_MHz": 20.8}, "Pd3": {"Vzz_1e21_V_per_m2": -3.19, "asymmetry": 0.03, "isotope": "105Pd", "quadrupole_coupling_size_MHz": 50.9, "highest_NQR_line_MHz": 15.3}, "Pd4": {"Vzz_1e21_V_per_m2": 4.94, "asymmetry": 0.07, "isotope": "105Pd", "quadrupole_coupling_size_MHz": 78.8, "highest_NQR_line_MHz": 23.6}, "Pd5": {"Vzz_1e21_V_per_m2": 4.56, "asymmetry": 0.06, "isotope": "105Pd", "quadrupole_coupling_size_MHz": 72.8, "highest_NQR_line_MHz": 21.8}, "B": {"Vzz_1e21_V_per_m2": -0.12, "asymmetry": 0.79, "Vzz_axis": "towards a neighbouring Pd", "isotope": "11B", "quadrupole_coupling_size_MHz": 0.113, "highest_NQR_line_MHz": 0.062}}}, "structure": {"cell": {"a": 6.346, "b": 8.156, "c": 8.996, "beta": 134.51}, "sites": [["Pd", "4e", 0.0011, 0.1259, 0.2458], ["Pd", "4e", 0.2013, 0.6167, 0.651], ["Pd", "4e", 0.2024, 0.1266, 0.6508], ["Pd", "4e", 0.3861, 0.1249, 0.0396], ["Pd", "4e", 0.4081, 0.6262, 0.0488], ["B", "4e", 0.216, 0.6334, 0.1602]], "relaxed_in": "r²SCAN", "starting_structure": "a calculated one from the Materials Project"}, "ground_state": {"method": "r²SCAN", "program": "our DFT code", "energy_above_hull_meV_per_atom": 0, "magnetic_order": "none"}, "notes_on_the_results": {"notes": ["By Löwdin's projections, B's p orbital along the axis of Vzz holds 0.79 electrons, and the two across it 0.78 each on average. These counts move charge from anions to cations, so they compare only between sites with like neighbours, and to about 0.03 electron. In our tests an imbalance of under 0.2 electron followed the gradient poorly.", "The gradient at Pd1, Pd2, Pd3, Pd4 and Pd5 is what is left of large parts that cancel. In our repeats of gradients over 0.3 × 10²¹ V/m² that passed our other checks, our DFT code's and VASP's sizes differed by over a quarter at 3 of 36 sites of Pd and 12 of 55 of Pt.", "At Pd1, Pd2, Pd3, Pd4 and Pd5, a coarser mesh of k-points may change the gradient by up to a quarter, or by 0.04 × 10²¹ V/m² where it is small."]}, "run_times": {"this_property": ["Our DFT code, r²SCAN single point with electric field gradients, 2 runs (24 atoms): 37 s (256 k-points) and 51 s (588 k-points) on 16 vCPUs (AMD EPYC).", "Our DFT code, r²SCAN single point (24 atoms, 256 k-points): 30 s on 16 vCPUs (AMD EPYC).", "Together these used 31 vCPU-minutes."]}}